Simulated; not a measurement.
{"formula": "Cs3RbMg2Cl8", "space_group": "P-3m1", "property": "refractive index and optical absorption", "method": {"name": "r²SCAN+rVV10 by independent particles, moved to HSE06's gap, without excitons, local fields, phonons or spin–orbit coupling", "program": "dft", "known_error": "In our tests on 54 crystals with direct gaps over 1.2 eV, it missed the refractive index measured below the gap by 3% on average, while Abbe numbers were about a quarter too high, and absorption near the edge was often only half the measured."}, "notes": ["The onsets rest on HSE06's gap, which is too narrow in such halides, and leave out excitons, which lower a real edge and so take back part of that error. In our tests on five, that gap lay from 1.5 eV under the measured edge of absorption to 0.3 above it.", "The remaining notes are on the crystal's structure and ground state.", "The gap of a halide in r²SCAN+rVV10 is typically 25 to 35% too narrow, by our tests."], "values": {"refractive_index_at_long_wavelengths": 1.57, "electronic_permittivity": 2.47, "refractive_index_at_589_nm": 1.59, "refractive_index_at_589_nm_by_polarisation": {"across c": 1.58, "along c": 1.6}, "birefringence_at_long_wavelengths": 0.023, "birefringence_at_589_nm": 0.025, "abbe_number": 50, "onset_of_direct_absorption_at_1_per_μm_eV": 6.39, "onset_above_band_gap_eV": 0.09, "onset_of_direct_absorption_at_10_per_μm_eV": 7.49, "direct_absorption_at_589_nm_per_μm": 0, "efficiency_of_an_ideal_solar_cell_0.5_μm_thick_by_direct_absorption_percent": 0.0}, "structure": {"cell": {"a": 7.562, "c": 9.811}, "sites": [["Cs", "1a", 0, 0, 0], ["Cs", "2d", "1/3", "2/3", 0.378], ["Rb", "1b", 0, 0, 0.5], ["Mg", "2d", "1/3", "2/3", 0.8123], ["Cl", "2d", "1/3", "2/3", 0.0448], ["Cl", "6i", 0.1732, 0.8268, 0.7084]], "relaxed_in": "r²SCAN+rVV10", "starting_structure": "a calculated one from the Alexandria database"}, "ground_state": {"method": "r²SCAN+rVV10", "program": "dft", "energy_above_hull_meV_per_atom": 77, "magnetic_order": "none"}, "notes_on_the_results": {"notes": ["Every transition is moved up by 0.73 eV, which makes the least direct gap 6.30 eV, as in HSE06. That is also its band gap.", "The transition across r²SCAN+rVV10's least direct gap, at Γ, is allowed: its Kane energy 2|p|²/m is 1.67 eV, as a mean over polarisations (2.5 across c and 0.00 along c). That is summed over the 2 transitions within about 0.03 eV of the lowest.", "Some polarisation reaches 1 per μm at 6.34 eV, and at 6.79 eV all of them do, a spread of 0.45 eV. By axis, it is first reached at 6.34 eV across c and 6.79 eV along c.", "Up to 13 eV, the mean ε₂, smoothed by 0.1 eV, has peaks of 3.5 at 8.9 eV and 2.7 at 10.3 eV."]}, "run_times": {"this_property": ["HSE06 single point with band energies (14 atoms, 18 k-points, bands at 2 k-points): 20 s on 16 vCPUs (Intel Xeon).", "r²SCAN+rVV10 single point with independent-particle optics (14 atoms, 36 k-points, 146 bands, k·p interpolation between the k-points): 70 s on 4 vCPUs (Intel Xeon).", "r²SCAN+rVV10 single point with independent-particle optics (14 atoms, 36 k-points, 1 k-point for the optics, 51 empty bands): 38 s on 4 vCPUs (Intel Xeon).", "Together these used 13 vCPU-minutes."]}}